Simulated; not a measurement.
{"formula": "NiTa2Te2O10", "space_group": "P-1", "property": "refractive index and optical absorption", "method": {"name": "r²SCAN+U by independent particles, moved to HSE06's gap, without excitons, local fields, phonons or spin–orbit coupling", "program": "dft", "known_error": "We have no test on magnets, and in our tests on 54 other crystals with direct gaps over 1.2 eV, it missed the refractive index measured below the gap by 3% on average."}, "notes": ["In a magnet one shift for all transitions is crude, and those within an ion's own shell, which colour many such crystals, are missing. If p, d or f levels of Te form a band edge, spin–orbit coupling mixes them, which can brighten a weak or forbidden transition, though not one that parity forbids, and can shrink the spread between polarisations.", "The onsets share the error of HSE06's gap. In our tests on 44 magnetic insulators of 3d metals, HSE06 missed the measured gap, mostly an edge of absorption, by 0.7 eV on average, and was usually too wide.", "The remaining notes are on the crystal's structure and ground state.", "In our tests on oxides of divalent Mn or Ni, the gap in r²SCAN with a U was mostly too narrow, by up to 1.8 eV.", "r²SCAN+U can choose the wrong magnetic order, or give one to a crystal that really has none."], "structure": {"cell": {"a": 4.971, "b": 6.533, "c": 6.574, "alpha": 83.94, "beta": 71.57, "gamma": 68.77}, "sites": [["Ni", "1a", 0, 0, 0], ["Ta", "2i", 0.3518, 0.3853, 0.871], ["Te", "2i", 0.2727, 0.2024, 0.4042], ["O", "2i", 0.0161, 0.3009, 0.0343], ["O", "2i", 0.2766, 0.4017, 0.5978], ["O", "2i", 0.3068, 0.9679, 0.6686], ["O", "2i", 0.3261, 0.8723, 0.1617], ["O", "2i", 0.3993, 0.4135, 0.1776]], "relaxed_in": "r²SCAN+U (U = 2.4 eV on Ni)", "starting_structure": "a calculated one from the Open Quantum Materials Database"}, "values": {"refractive_index_at_long_wavelengths": 2.17, "electronic_permittivity": 4.69, "refractive_index_at_589_nm": 2.23, "refractive_index_at_589_nm_by_polarisation": {"at 20° from a": 2.13, "at 42° from c": 2.23, "at 38° from b": 2.31}, "birefringence_at_long_wavelengths": 0.157, "birefringence_at_589_nm": 0.176, "abbe_number": 27, "onset_of_direct_absorption_at_1_per_μm_eV": 4.7, "onset_above_band_gap_eV": 0.31, "onset_of_direct_absorption_at_10_per_μm_eV": 4.85, "direct_absorption_at_589_nm_per_μm": 0, "efficiency_of_an_ideal_solar_cell_0.5_μm_thick_by_direct_absorption_percent": 0.0}, "ground_state": {"method": "r²SCAN+U", "program": "dft", "energy_above_hull_meV_per_atom": 24, "magnetic_order": "antiferromagnetic"}, "notes_on_the_results": {"notes": ["Every transition is moved up by 0.96 eV, which makes the least direct gap 4.43 eV, as in HSE06. The band gap in HSE06 is 4.39 eV, and without phonons nothing is absorbed between the two.", "The transition across r²SCAN+U's least direct gap is forbidden or nearly so: its Kane energy 2|p|²/m is under 0.01 eV. The first transition at that point whose mean Kane energy is 1 eV or more lies 0.41 eV higher.", "Some polarisation reaches 1 per μm at 4.61 eV, and at 4.77 eV all of them do, a spread of 0.15 eV. The first polarisation lies at 34° from c and the last at 37° from a, 50° apart.", "Up to 11 eV, the mean ε₂, smoothed by 0.1 eV, has a peak of 6.5 at 7.4 eV."]}, "run_times": {"this_property": ["HSE06 single point with band energies (30 atoms, 16 k-points, bands at 4 k-points, spin-polarised): 53 s on 16 vCPUs (AMD EPYC).", "r²SCAN+U single point with independent-particle optics (30 atoms, 120 k-points, 250 bands, k·p interpolation between the k-points, spin-polarised): 3.6 min on 16 vCPUs (AMD EPYC).", "r²SCAN+U single point with independent-particle optics (30 atoms, 120 k-points, 1 k-point for the optics, 76 empty bands, spin-polarised): 82 s on 16 vCPUs (AMD EPYC).", "Together these used 93 vCPU-minutes."]}}